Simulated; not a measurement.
{"material": "amorphous C₅₅Si₂₇N₁₁H₇ at 2.098 g/cm³", "family": "covalent amorphous films", "design": {"base": "C", "second": "Si", "second_percent": 27, "third": "N", "third_percent": 11, "fourth": "H", "fourth_percent": 7, "packing": 74}, "nominal_atomic_percent": {"C": 55.0, "H": 7.0, "N": 11.0, "Si": 27.0}, "method": "One cell of this glass, which learned potentials quenched from the melt and DFT then relaxed. One cell's values scatter about the glass's. Springs hindered gas molecules from forming while it was hot, and where there is Si they also hinder any O from bonding to C or H. The density is an input. So fast a quench leaves far more dangling bonds than a real film has, and the composition may really crystallise or unmix. VASP then calculated the cells in r²SCAN+rVV10 at one k-point, without spin. A learned potential proposes how the ions follow a strain or a field, and directions in which it slides are pinned. That can leave one cell's modulus a fifth too high. The moduli are Voigt's averages, an upper bound. Neighbours are counted within 0.4 Å of the sum of their covalent radii but not across four-membered rings, and their means are over the atoms other than hydrogen. The mean bond length averages each kind of bond's median, and leaves out bonds to hydrogen. The formation energy is from the elements' crystals and molecules, with no correction. The electrons' responses are plain r²SCAN's. The spectrum is of independent electrons on a finer mesh, with the empty bands raised by HSE06's shift. The index is at 633 nm, from ε∞ in a finite field, with that spectrum's dispersion.", "check_against_measurements": {"summary": "Against measurements on deposited films, at their measured densities, this method's mean error, and its root-mean-square error in a change, were: Young's modulus 15% high and 31% (9 cases, and 4 with no value); index 31% high and 76% (10 cases, and 7 with no value); dielectric constant κ 4% low and 23% (13 cases, and 1 with no value). Over amorphous materials of all sorts, they were 1% high and 2% for 50 bond lengths, and 1% high and 13% for 53 coordination numbers. The index did no better than predicting no change. No formation energy or thermal conductivity was compared.", "properties": {"Young's modulus": {"bar": "missed, with an error in a change of 31%, against a bar of 22% and 143% for predicting no change", "least_change_taken_as_resolved": "37%"}, "dielectric constant κ": {"bar": "missed, with an error in a change of 23%, against a bar of 15% and 40% for predicting no change", "least_change_taken_as_resolved": "27%"}, "mean bond length": {"bar": "missed, with an error in a change of 2.7% among films, against a bar of 2% and 22% for predicting no change", "least_change_taken_as_resolved": "4%"}, "mean coordination number": {"bar": "missed, with an error in a change of 13% (15% among films), against a bar of 10% and 69% for predicting no change", "least_change_taken_as_resolved": "17%"}}, "failed": {"refractive index": "an error in a change of 76%, against a bar of 3.5% and 18% for predicting no change"}}, "atoms_in_the_cell": {"C": 57, "H": 7, "N": 11, "Si": 28}, "density_g_per_cm3": 2.098, "youngs_modulus_gpa": 130.52, "mean_coordination": 3.323, "mean_bond_length_angstrom": 1.722, "formation_energy_ev_per_atom": 0.251, "pressure_gpa": -0.67, "bulk_modulus_gpa": 91.581, "shear_modulus_gpa": 51.693, "hse06_gap_between_levels_at_gamma_ev": 0.933, "failures": ["It gave no response to a field. The electrons didn't reach self-consistency."], "structure_from_the_learned_potential": {"cubic_cell_side_angstrom": 10.891, "positions_angstrom": {"C": [[0.399, 1.261, 0.484], [8.215, 7.05, 6.887], [3.395, 7.699, 1.358], [6.758, 7.498, 6.777], [8.893, 0.298, 1.023], [0.543, 7.006, 4.78], [7.194, 0.459, 9.407], [6.447, 0.42, 4.028], [1.069, 0.624, 1.618], [9.473, 10.026, 4.956], [4.062, 5.729, 8.531], [10.739, 1.756, 5.088], [7.782, 9.658, 6.924], [8.354, 5.568, 6.894], [8.879, 7.417, 8.279], [0.097, 5.532, 1.167], [5.795, 3.8, 2.912], [9.78, 0.555, 7.759], [9.739, 9.908, 3.625], [5.035, 8.949, 3.811], [9.251, 2.793, 10.05], [2.972, 8.885, 1.589], [3.152, 0.378, 9.47], [6.169, 3.263, 9.599], [8.725, 9.132, 5.822], [6.449, 2.364, 1.015], [4.241, 5.917, 9.73], [0.255, 4.213, 1.381], [10.486, 8.083, 1.038], [4.266, 0.836, 10.172], [4.081, 5.398, 7.251], [0.186, 9.129, 0.142], [10.792, 6.76, 0.984], [4.085, 5.798, 3.857], [6.571, 1.86, 3.725], [5.303, 4.614, 0.664], [5.972, 3.499, 0.15], [6.506, 8.816, 6.744], [4.675, 4.89, 4.776], [4.392, 5.736, 2.51], [8.851, 7.787, 5.743], [8.5, 6.245, 9.084], [5.573, 3.878, 4.311], [3.998, 6.488, 1.311], [4.31, 5.024, 6.106], [8.231, 5.183, 8.272], [1.433, 7.47, 5.48], [5.222, 4.698, 2.07], [1.256, 3.127, 9.495], [6.428, 2.592, 2.505], [5.798, 0.187, 5.223], [6.144, 2.723, 4.847], [10.174, 2.014, 3.664], [10.09, 10.368, 8.82], [4.522, 5.742, 0.164], [7.415, 9.93, 9.807], [2.166, 2.813, 8.724]], "H": [[5.562, 3.942, 8.999], [6.029, 6.741, 6.522], [9.134, 2.358, 3.708], [4.865, 7.909, 3.538], [9.971, 7.361, 8.092], [3.361, 6.503, 4.244], [8.531, 6.202, 10.164]], "N": [[3.469, 9.518, 6.289], [2.638, 1.495, 6.209], [7.692, 8.773, 2.104], [4.895, 1.722, 7.645], [2.02, 2.735, 3.568], [3.901, 0.697, 2.2], [6.017, 10.377, 1.341], [2.473, 10.742, 3.931], [1.528, 8.179, 8.277], [2.147, 10.472, 9.952], [1.042, 10.16, 6.304]], "Si": [[7.545, 9.881, 0.743], [10.517, 0.206, 6.065], [0.871, 9.344, 9.217], [9.816, 2.35, 8.219], [1.723, 9.972, 0.709], [0.028, 2.987, 10.88], [9.32, 8.389, 2.585], [9.009, 4.829, 5.413], [8.033, 1.603, 0.035], [1.914, 8.685, 6.766], [3.192, 1.561, 7.862], [8.551, 9.186, 8.622], [5.023, 0.794, 0.934], [7.826, 0.581, 7.503], [2.362, 1.2, 2.819], [3.706, 9.99, 2.983], [1.594, 2.498, 5.278], [6.436, 9.771, 2.918], [10.192, 10.782, 10.649], [5.616, 1.508, 9.188], [0.431, 3.408, 3.041], [9.667, 6.844, 4.36], [5.092, 9.445, 5.659], [7.942, 3.516, 8.929], [10.164, 0.482, 2.522], [5.982, 1.629, 6.314], [2.474, 10.754, 5.616], [10.571, 3.362, 6.181]]}}, "structure_relaxed_by_dft": {"cubic_cell_side_angstrom": 10.891, "positions_angstrom": {"C": [[0.406, 1.533, 0.778], [8.234, 7.042, 6.91], [3.393, 7.69, 1.35], [6.773, 7.453, 6.871], [8.883, 0.302, 1.11], [0.566, 6.997, 4.829], [7.222, 0.444, 9.404], [6.445, 0.376, 4.012], [1.058, 0.529, 1.75], [9.45, 10.025, 4.999], [4.152, 5.803, 8.51], [10.706, 1.786, 5.077], [7.768, 9.63, 6.935], [8.422, 5.569, 6.924], [8.96, 7.414, 8.299], [0.033, 5.608, 1.203], [5.727, 3.759, 2.901], [9.757, 0.576, 7.762], [9.753, 9.85, 3.678], [5.047, 8.874, 3.837], [9.284, 2.77, 10.058], [2.978, 8.891, 1.587], [3.14, 0.433, 9.464], [6.192, 3.257, 9.584], [8.702, 9.109, 5.832], [6.428, 2.344, 1.004], [4.317, 5.965, 9.724], [0.203, 4.29, 1.259], [10.508, 8.172, 1.09], [4.292, 0.824, 10.15], [4.119, 5.463, 7.243], [0.14, 9.219, 0.147], [10.79, 6.853, 0.997], [3.971, 5.746, 3.832], [6.54, 1.821, 3.702], [5.296, 4.599, 0.651], [5.966, 3.486, 0.135], [6.493, 8.769, 6.823], [4.615, 4.864, 4.762], [4.256, 5.661, 2.49], [8.849, 7.772, 5.754], [8.55, 6.26, 9.126], [5.508, 3.833, 4.297], [3.968, 6.469, 1.296], [4.329, 5.073, 6.088], [8.262, 5.203, 8.318], [1.444, 7.49, 5.531], [5.136, 4.639, 2.055], [1.319, 3.298, 9.344], [6.394, 2.563, 2.492], [5.821, 0.117, 5.221], [6.1, 2.68, 4.822], [10.088, 1.962, 3.656], [10.088, 10.474, 8.871], [4.574, 5.769, 0.147], [7.545, 9.999, 9.823], [2.248, 2.941, 8.618]], "H": [[5.593, 3.942, 8.974], [6.046, 6.679, 6.651], [9.047, 2.311, 3.669], [4.887, 7.837, 3.536], [10.048, 7.33, 8.097], [3.253, 6.456, 4.228], [8.583, 6.232, 10.211]], "N": [[3.471, 9.546, 6.337], [2.632, 1.558, 6.124], [7.711, 8.729, 2.113], [4.916, 1.708, 7.612], [1.869, 2.669, 3.392], [3.946, 0.677, 2.213], [6.026, 10.327, 1.32], [2.542, 10.686, 3.951], [1.505, 8.242, 8.314], [2.117, 10.551, 9.981], [1.046, 10.204, 6.318]], "Si": [[7.594, 9.887, 0.806], [10.505, 0.227, 6.048], [0.847, 9.416, 9.242], [9.697, 2.378, 8.145], [1.717, 9.987, 0.743], [0.158, 3.072, 10.738], [9.336, 8.352, 2.659], [8.923, 4.783, 5.395], [8.055, 1.634, 0.116], [1.911, 8.727, 6.796], [3.197, 1.623, 7.791], [8.63, 9.187, 8.593], [5.041, 0.77, 0.928], [7.8, 0.57, 7.448], [2.408, 1.124, 2.84], [3.755, 9.938, 2.979], [1.536, 2.553, 5.154], [6.438, 9.706, 2.929], [10.232, 0.085, 10.752], [5.64, 1.514, 9.154], [0.312, 2.868, 2.442], [9.693, 6.792, 4.397], [5.096, 9.399, 5.697], [7.952, 3.538, 8.936], [10.168, 0.387, 2.609], [5.986, 1.597, 6.27], [2.489, 10.782, 5.625], [10.551, 3.378, 6.178]]}}, "run_times": ["melt and quenches on learned NEPs in LAMMPS, and an anneal on PET-MAD-S 1.6, 6 runs (103 to 108 atoms): 4,508 to 4,723 s each on 4 vCPUs (AMD EPYC, Intel Xeon).", "r²SCAN+rVV10 relaxation in VASP, 3 runs (103 to 108 atoms): 809 to 973 s each on 16 vCPUs (AMD EPYC, Intel Xeon).", "a step, with no result, 2 runs: 62 to 3,737 s each on 16 vCPUs (AMD EPYC).", "r²SCAN+rVV10 elastic constants in VASP, 3 runs (103 to 108 atoms): 803 to 1,396 s each on 16 vCPUs (AMD EPYC).", "HSE06 levels in VASP, 2 runs (103 to 108 atoms): 58 to 652 s each on 16 vCPUs (AMD EPYC, Intel Xeon).", "r²SCAN optical spectrum in VASP, 2 runs (103 to 108 atoms): 443 to 572 s each on 16 vCPUs (AMD EPYC, Intel Xeon)."]}